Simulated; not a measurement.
{"formula": "ScZrCS", "space_group": "P-3m1", "property": "optical response and colour of a metal", "method": {"name": "r²SCAN", "program": "dft", "known_error": "In our tests on 21 metals, its reflectance near 633 nm missed the measured one by 4 percentage points in the median, but by 19 to 28 in copper, TiN and AuAl₂, and in an earlier test by 38 in VN."}, "notes": ["The spectrum is that of independent particles, without local fields or spin–orbit coupling. The free electrons' damping isn't calculated, but taken as 0.1 eV. The transitions between bands are smeared by 0.1 eV, and their lifetimes, which would smooth peaks and dips, are left out.", "A reflectance is a flat surface's at normal incidence, and the colour is that of its mirror reflection in daylight. They and ε are means over polarisations. The film is free-standing and has that mean ε, and the sunlight is AM1.5G. The sphere is far smaller than the wavelength, and a value for a range is a mean over photon energy.", "The lowest plasmon is taken as the first energy at which ε₁ rises through zero with an ε₂ under 2, or under 5 if that zero is sharp. The strongest peak of energy loss can lie far higher. Over 8 eV ε₁ often grazes zero, so the plasmon can be many eV wide, and another zero could have counted. Its energy hasn't been tested against measurement."], "values": {"unscreened_plasma_energy_of_free_electrons_eV": 2.83, "least_unscreened_plasma_energy_over_polarisations_eV": 0.71, "polarisation_of_plasmon_and_onset": "across c", "lowest_plasmon_eV": 19.79, "interband_onset_eV": null, "reflectance_percent": {"450 nm": 37, "550 nm": 34, "633 nm": 36, "650 nm": 35}, "permittivity_at_633_nm": {"ε1": 9.0, "ε2": 9.3}, "interband_ε2": {"0.5 eV": 65, "0.75 eV": 14, "1 eV": 4.1, "1.25 eV": 4.2, "1.5 eV": 8.2, "2 eV": 9.6, "3 eV": 8.8, "5 eV": 7.6}, "colour_CIELAB": {"L*": 65, "a*": 2, "b*": -2, "C*": 3}, "sunlight_absorbed_by_an_opaque_piece_percent": 56, "daylight_through_a_10_nm_film_percent": 40, "width_of_hyperbolic_range_eV": 0.59, "absorption_of_a_small_sphere_in_water_um2_per_um3": {"400 to 700 nm": 15, "700 to 1350 nm": 10}, "mean_interband_ε2_from_800_to_2500_nm": 14}, "structure": {"cell": {"a": 3.44, "c": 12.059}, "sites": [["Sc", "2d", "1/3", "2/3", 0.1], ["Zr", "2d", "1/3", "2/3", 0.3984], ["C", "1a", 0, 0, 0], ["C", "1b", 0, 0, 0.5], ["S", "2d", "1/3", "2/3", 0.7502]], "relaxed_in": "r²SCAN", "starting_structure": "a calculated one from the Open Quantum Materials Database"}, "ground_state": {"method": "r²SCAN", "program": "dft", "energy_above_hull_meV_per_atom": 30, "magnetic_order": "none"}, "notes_on_the_results": {"notes": ["The free electrons' plasma energy is 2.83 eV (3.4 across c and 0.7 along c). The plasmon is given for light polarised across c, where the crystal conducts best. That polarisation's ε₁ first rises through zero at 1.36 eV, but with an ε₂ of 7.1 that is too damped to count as a plasmon. The lowest zero that is sharp, or has little loss, is the plasmon at 19.79 eV.", "Up to 8 eV, the mean ε₂ of the transitions between bands has local peaks of 65 at 0.4 eV, 11 at 2.7 eV and 11 at 5.7 eV. For light polarised across c, the ε₂ of the transitions between bands is already over 1 at 0.3 eV, the lowest energy that is looked at, so no onset is given. A clear window, in which it stays under 1 just above the plasmon, is looked for only where the plasmon lies under 5 eV.", "At 633 nm, by axis, ε is 3.1 + 7.2i across c and 21 + 13i along c. Depending on the polarisation, it reflects 31% across c and 46% along c, a contrast of 15 points.", "Between 0.5 and 5 eV, a small sphere of it in water absorbs with its most prominent peak at 1.21 eV, where its cross-section for each volume is 19 μm² per μm³ and ε is −4.0 + 4.6i for the polarisation that absorbs most. By 5 eV that cross-section has risen further, to 32. The sphere's plasmon needs ε₁ near −3.5 and a small ε₂.", "From 0.61 eV to 1.20 eV the crystal is hyperbolic: ε₁ is negative for one polarisation and positive for another, and in both larger in size than ε₂. The loss matters least at 1.00 eV, where ε is −17 + 6.6i across c and 18 + 1.7i along c. Its lower end is set by the negative ε₁, and just beyond it ε is −65 + 67i across c. Its upper end is set by the negative ε₁, and just beyond it ε is −4.0 + 4.6i across c."]}, "run_times": {"this_property": ["r²SCAN single point with independent-particle optics (8 atoms, 676 k-points, 92 bands, k·p interpolation between the k-points): 52 s on 4 vCPUs (AMD EPYC)."]}}